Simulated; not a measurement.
{"material": "amorphous Si₁₈Se₈₂", "family": "chalcogenide glasses", "design": {"Ge": 0, "As": 0, "Sb": 0, "Si": 18, "Ga": 0, "chalcogens": {"Se": 100}}, "nominal_atomic_percent": {"Si": 18, "Se": 82.0}, "method": "A learned potential (a NEP fitted to r²SCAN-D3) cooled 16 melts of about 400 atoms from 1400 K at 0.5 K/ps in LAMMPS. The melts were cooled under 0.1 GPa, which was then released. The densities and neighbours are the potential's, at 300 K, over the 16 that stayed amorphous. The mean coordination counts an atom's neighbours, which lie within 1.18 times the sum of the covalent radii. The neighbours are counted in the same way. The rest are means over small cells, which the potential quenched faster. r²SCAN-D3 in the DFT code relaxed the atoms without spin, in a cell whose volume the potential had set, and HSE06 was run on the result. A gap lies between a cell's highest filled and lowest empty levels at Γ. The gap without tail states leaves about four orbitals per hundred atoms out of each band. The formation energy is from the elements' crystals, with no correction. The quench is many orders of magnitude faster than any real melt's, and the glass has no hydrogen or pores, so a deposited film may be denser or lighter. This composition may crystallise or unmix when it is really melted. In tests r²SCAN-D3 lowered the potential's resting cells by 20 to 75 meV/atom, so the potential's structures are approximate.", "check_against_measurements": {"summary": "This method's density was compared with 44 bulk chalcogenide glasses. It was 5% low on average and 12% low at worst, and a change between any two was off by 4.4% (root mean square). Between like glasses of one series it did no better than keeping the volume of an atom constant. The error follows the composition, for a reason that is unchecked. Ge–As–Se glasses with at most 25% Ge and at least 60% Se were 6 to 10% too light and GeS₂ 12%, while selenides with 33 to 40% Ge were within 2%, glasses with Ga within about 3%, and tellurides 0 to 5% too light. The number density is the same quantity over the known mean mass, so it has the same errors. No deposited film was compared, and nor was any gap, formation energy or coordination number.", "properties": {"density": {"bar": "met", "least_change_taken_as_resolved": "13%"}, "number density": {"bar": "met", "least_change_taken_as_resolved": "13%"}}}, "density_g_per_cm3": {"mean": 3.554, "standard_error": 0.01}, "atoms_per_nm3": {"mean": 30.661, "standard_error": 0.083}, "mean_coordination": {"mean": 2.363, "standard_error": 0.001}, "formation_energy_ev_per_atom": {"mean": -0.177, "standard_error": 0.006}, "r2scan_gap_ev": {"mean": 1.246, "standard_error": 0.214}, "r2scan_gap_without_tail_states_ev": {"mean": 1.899, "standard_error": 0.049}, "hse06_gap_ev": {"mean": 1.779, "standard_error": 0.29}, "hse06_gap_without_tail_states_ev": {"mean": 2.542, "standard_error": 0.057}, "each_glass_density_g_per_cm3": [3.486, 3.574, 3.59, 3.582, 3.539, 3.557, 3.587, 3.574, 3.516, 3.531, 3.635, 3.503, 3.583, 3.559, 3.53, 3.524], "neighbours": {"Si": {"Si": {"number": 0.002, "distance_angstrom": 2.405}, "Se": {"number": 3.998, "distance_angstrom": 2.291}}, "Se": {"Si": {"number": 0.878, "distance_angstrom": 2.291}, "Se": {"number": 1.126, "distance_angstrom": 2.371}}}, "small_cells": {"asked": 6, "relaxed": 6, "with_hse06": 6, "whose_relaxation_ended_early": 0, "with_crystalline_order": 0}, "run_times": ["a learned potential's quench at 0.5 K/ps in LAMMPS, 4 melts to a run, 4 runs (400 atoms): 5,364 to 5,539 s each on 4 vCPUs (AMD EPYC).", "a learned potential's quench of 6 small cells in LAMMPS (79 atoms): 212 s on 4 vCPUs (AMD EPYC).", "r²SCAN-D3 relaxation, 6 runs (78 to 82 atoms): 201 to 990 s each on 16 vCPUs (AMD EPYC, Intel Xeon).", "r²SCAN-D3 single point, 6 runs (78 to 82 atoms): 7 to 16 s each on 16 vCPUs (AMD EPYC, Intel Xeon).", "HSE06 single point, 6 runs (78 to 82 atoms): 23 to 74 s each on 16 vCPUs (AMD EPYC, Intel Xeon)."]}